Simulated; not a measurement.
{"formula": "Ti3WN4", "space_group": "Pm-3m", "property": "dilute substitutional solute", "of": {"solute": "Si"}, "method": {"name": "r²SCAN supercell, relaxed in a fixed cell and corrected for its strain", "program": "dft", "known_error": "In pure non-magnetic metals, plain r²SCAN missed 22 measured heats of solution by 0.13 eV on average and up to 0.5, 32 changes of volume by 0.6 Å³ and up to 3.8, with transition metals' the worst, and 18 bindings with a vacancy by 0.07 eV and up to 0.2, and all three heats at saturation were 0.3 to 0.7 eV too high; no compound was checked."}, "notes": ["One atom of Si took the place of one of W or Ti or N in a supercell of 72 atoms that repeats every 9.5 Å, and the atoms were relaxed in the fixed cell. Each of four unlike sites was calculated.", "No site between the atoms was calculated. Each relaxation kept its starting symmetry, so a lower form with less would have been missed. Zero-point motion and the entropy of vibrations are left out.", "An element's sites are numbered in the order in which the structure lists them.", "The values leave out spin–orbit coupling."], "structure": {"cell": {"a": 4.253}, "sites": [["Ti", "3c", 0, 0.5, 0.5], ["W", "1a", 0, 0, 0], ["N", "1b", 0.5, 0.5, 0.5], ["N", "3d", 0.5, 0, 0]], "relaxed_in": "r²SCAN", "starting_structure": "an ordered model of a disordered alloy, made by putting other elements into a structure from the Materials Project or the Crystallography Open Database and relaxing it with the learned potential PET-OMat"}, "values": {"heat_of_solution_from_its_element_eV": null, "heat_of_solution_at_saturation_eV": null, "change_of_volume_Å3_per_solute_atom": null}, "ground_state": {"method": "r²SCAN", "program": "dft", "energy_above_hull_meV_per_atom": 138, "magnetic_order": "none"}, "notes_on_the_results": {"notes": ["With the Si on W, a check fails. The crystal itself has a lower form, into which the defect lets it relax. With the atom put back, the supercell of 72 atoms relaxes to 6 meV per atom under the crystal, or 0.42 eV in all. There W has moved furthest, by 0.24 Å, and to within 0.1 Å the space group is R-3. In a metal, so small a gain may come from the sampling of k-points. So the numbers below are only as calculated, and none counts as a value.", "Its heat of solution on W is −0.65 eV, counted from Si (space group Fd-3m), so dissolving it gives off heat. By these energies the host can't form from its gas at 1000 K and 1 bar, so that is in the growth that needs the least of it, with a chemical potential, counted from the element at 0 K, of 0.00 eV for W, in equilibrium with elemental W and solid TiN from the Materials Project. It would be 0.42 eV on Ti, 5.04 eV on N2 and 5.79 eV on N1. At saturation the heat on W is 1.31 eV, with chemical potentials, counted from the elements at 0 K, of −1.95 eV for Si and 0.00 eV for W, in equilibrium with elemental W, solid TiN from the Materials Project and solid WSi₂N₄ from our own calculations. That heat depends on how stable solid WSi₂N₄ really is, for which only a predicted structure was used. The higher that is, the less dissolves. The host lies 138 meV per atom above its competing phases, which set the chemical potentials. Its own atoms' are on average that much higher, and one element's may be several times that, which would shift the heats.", "Relaxing moves the nearest atoms: 6 N by 0.20 Å inwards on average. By the cell's stress and the host's bulk modulus, each atom of Si would shrink the crystal by 5.5 Å³, or 57% of a mean atom's volume. For the fixed cell's strain, 0.03 eV has been taken off its energy there. No moment was put on the solute.", "With the Si on Ti, a check fails. The crystal itself has a lower form, into which the defect lets it relax. With the atom put back, the supercell of 72 atoms relaxes to 4 meV per atom under the crystal, or 0.27 eV in all. There W has moved furthest, by 0.18 Å, and to within 0.1 Å the space group is P-1. In a metal, so small a gain may come from the sampling of k-points. With the Si on N2, a check fails. The crystal itself has a lower form, into which the defect lets it relax. With the atom put back, the supercell of 72 atoms relaxes to 4 meV per atom under the crystal, or 0.29 eV in all. There W has moved furthest, by 0.16 Å, and to within 0.1 Å the space group is P-1. In a metal, so small a gain may come from the sampling of k-points. With the Si on N1, a check fails. The crystal itself has a lower form, into which the defect lets it relax. With the atom put back, the supercell of 72 atoms relaxes to 6 meV per atom under the crystal, or 0.42 eV in all. There W has moved furthest, by 0.24 Å, and to within 0.1 Å the space group is R-3. In a metal, so small a gain may come from the sampling of k-points. That bears on no value, but does on any figure above for that site or pair."]}, "run_times": {"this_property": ["Choice of a supercell: 2 s on 16 vCPUs (AMD EPYC).", "r²SCAN single point, 15 runs: from 19 s (8 atoms, 1,944 k-points) to 4.0 min (72 atoms, 6×6×6 k-mesh) on 16 vCPUs (AMD EPYC), summing to 22 min.", "r²SCAN relaxation in a fixed cell, 8 runs (72 atoms, 3×3×3 k-mesh): from 28 s (7 steps) to 3.4 min (13 steps) on 16 vCPUs (AMD EPYC), summing to 10 min.", "Together these used 8.6 vCPU-hours.", "Its runs, timed or not, include those on the perfect crystal, but not any shared ones behind its elements' energies and its competing phases."]}}